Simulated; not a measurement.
{"material": "amorphous SiO₂/largely crystalline HfO₂ with an oxide layer of 75% Pb and 25% Sc", "family": "dipole layers between amorphous silica and largely crystalline hafnia", "design": {"dopant": "Sc", "codopant": "Pb", "share": 75}, "added_cations_1e14_per_cm2": {"Pb": 5.44, "Sc": 1.81}, "method": "Learned potentials made this structure. NEP89 quenched the two films, and PET-MAD relaxed them, and then, with every mass set to 25 u, melted the middle of the stack at 5000 K, held it at 3200 K for 4.5 ps, cooled it to 1400 K in 9 ps and then to 100 K, and relaxed it. r²SCAN at 500 eV (PAW, Γ point, dipole correction) then relaxed it for up to 12 steps, towards 0.12 eV/Å. Atoms tagged 0 stayed where the potentials put them, and those tagged 2 moved as one body. The undoped stacks' and crystalline oxides' values were calculated beforehand in the DFT code, with the same PAW files. A threshold shift is the vacuum step of a blank, which is the same stack with a layer of HfO₂, less this stack's.", "check_against_measurements": "This method missed its check: for six elements, differences between mean shifts were 0.32 V off, where 0.25 was allowed and predicting no change gives 0.44. That supports a large change's direction, and not its size. The other quantities are unchecked. No measured shift was compared for Pb. Measured with Sc alone, in other stacks: −0.05 V for a whole film of its oxide, with fixed charge taken out (Adachi et al., ECS Transactions 11(4), 157, 2007).", "limits": "There is no silicon channel, gate metal or fixed charge, and the layer was put at the interface by hand. The potentials have no explicit long-range electrostatics. PET-MAD's energies favour large dipoles more than r²SCAN's do, so it probably exaggerates differences between layers. The slab's free faces can set its gap. The melt's height is fixed by an assumed volume for each oxide, which the added thickness mostly repeats.", "note": "This is one small glass. Its step scatters from glass to glass by 0.6 to 1.2 V, depending on the layer, so only the mean of many is a prediction. A state's shares are as the DFT code divides it among the atoms, and another division would give other shares.", "zero_of_the_shifts": "The blank only adds HfO₂ to HfO₂, which should shift nothing, yet its vacuum step lies 0.26 ± 0.05 V from that of the stack with no layer, for an unknown cause. So the zero of these shifts is unsure by about that much, and those from the blank were mostly more negative than the measured ones.", "threshold_shift_of_all_cells_V": {"mean": -0.781, "standard_error": 0.069, "cells": 127, "mean_from_the_stack_with_no_layer": -0.507}, "r2SCAN": {"vacuum_step_hafnia_less_silica_eV": 0.551, "slab_gap_eV": 3.046, "highest_filled_state_shares": {"O": 0.76, "Si": 0.01, "Hf": 0.03, "Pb": 0.2, "Sc": 0.0}, "lowest_empty_state_shares": {"O": 0.43, "Si": 0.06, "Hf": 0.0, "Pb": 0.5, "Sc": 0.02}, "threshold_shift_V": -2.1, "largest_force_left_eV_per_angstrom": 0.094, "dopants": {"Pb": {"effective_coordination_number": 3.21, "oxygen_bond_angstrom": 2.333, "share_of_its_oxygens_on_Si": 0.31, "share_of_its_oxygens_on_Hf": 0.75}, "Sc": {"effective_coordination_number": 4.24, "oxygen_bond_angstrom": 2.034, "share_of_its_oxygens_on_Si": 0.5, "share_of_its_oxygens_on_Hf": 0.5}}, "Si_O_Si_bridges": 44, "oxygens_on_one_Si": 8, "O_O_bonds": 0}, "structure_from_the_learned_potentials": {"cell_angstrom": [10.5, 10.5, 29.0], "elements": "O O Si O O O O O O O Si O O O Si Si O O Si Si O O Si Si O O Si O Si Si O Si Si Si Si Si O Si Si O Si O Si O O O O O Si O O O O O O Si O O O O O O O Si O O Si O O O O O Hf O O Hf O O O O O Hf Hf Hf O Hf O O O O Hf O O O Hf O O Hf Hf O O O O O O O Hf O O O Hf Hf Hf O O O O O O O O Hf O O O Hf Hf Hf O Hf O Hf O O Hf O O O O Hf Hf Hf O O Pb O Pb Sc O Pb O Pb O O O Pb Sc O O O Pb", "tags": "01011101001011010000100101111100011100000000010100001111011111011111100021121221221111222221221111221121121221112112212122112112122221121122122111111111111111111", "positions_angstrom": [[8.918, 8.432, 8.223], [3.125, 10.151, 11.912], [9.775, 1.052, 6.99], [7.704, 10.155, 9.943], [9.545, 8.58, 10.785], [5.551, 0.725, 11.053], [4.837, 8.443, 7.821], [9.448, 7.316, 13.041], [6.283, 1.078, 8.437], [0.777, 1.049, 6.402], [5.804, 7.22, 11.054], [5.702, 6.305, 5.393], [1.319, 9.873, 9.837], [4.906, 6.631, 9.817], [7.134, 6.383, 6.265], [9.736, 0.316, 14.476], [3.78, 4.45, 5.138], [2.109, 9.531, 5.277], [1.842, 8.138, 6.119], [5.511, 2.351, 7.791], [8.987, 9.946, 13.253], [2.535, 3.349, 7.092], [4.111, 5.93, 5.789], [8.344, 3.706, 10.389], [6.579, 3.515, 7.569], [3.033, 4.876, 17.99], [0.691, 0.846, 9.634], [1.57, 2.997, 12.146], [9.754, 8.752, 12.441], [8.296, 8.67, 9.75], [4.159, 5.885, 7.412], [8.142, 3.76, 7.291], [2.794, 3.078, 8.661], [1.909, 9.234, 11.261], [0.115, 2.263, 12.182], [4.62, 5.329, 13.237], [8.94, 2.442, 6.69], [2.239, 0.499, 5.975], [9.228, 8.556, 6.633], [8.087, 7.658, 5.863], [5.133, 6.892, 8.256], [8.111, 5.044, 6.266], [3.501, 2.99, 5.827], [4.367, 2.756, 8.86], [4.866, 2.257, 6.317], [0.101, 1.078, 11.106], [2.849, 6.98, 5.47], [3.463, 4.793, 12.153], [3.508, 9.333, 8.151], [3.264, 0.193, 7.257], [6.653, 6.576, 7.807], [2.259, 8.384, 7.688], [7.227, 7.596, 10.317], [9.2, 4.648, 14.221], [10.287, 1.667, 13.645], [4.505, 9.99, 11.065], [0.204, 7.961, 6.175], [2.37, 4.253, 9.764], [7.466, 2.341, 10.409], [5.664, 6.239, 12.313], [5.256, 8.666, 11.546], [0.838, 9.155, 12.463], [8.663, 4.085, 8.802], [6.767, 0.954, 9.987], [3.908, 9.897, 9.573], [5.36, 4.102, 13.954], [2.102, 4.374, 11.433], [1.846, 1.858, 9.152], [2.369, 7.768, 10.81], [9.102, 10.183, 6.38], [2.8, 1.732, 5.045], [9.939, 0.973, 8.609], [10.364, 8.056, 23.529], [10.298, 10.365, 18.066], [0.066, 2.463, 18.114], [6.864, 2.808, 23.531], [1.487, 2.665, 20.123], [1.617, 4.101, 23.903], [3.364, 1.332, 22.142], [8.582, 8.046, 20.219], [10.362, 9.307, 21.945], [3.364, 2.806, 23.529], [5.176, 1.195, 18.228], [10.203, 9.336, 19.882], [10.223, 5.156, 18.272], [8.676, 6.695, 18.699], [8.614, 1.662, 23.955], [3.364, 6.583, 22.143], [6.865, 6.582, 22.143], [8.612, 9.351, 23.903], [8.614, 5.47, 22.43], [8.674, 0.065, 20.325], [10.365, 6.585, 22.139], [1.613, 1.66, 23.953], [1.668, 1.271, 18.57], [8.498, 2.79, 19.507], [5.185, 0.102, 20.205], [10.287, 3.772, 19.788], [3.364, 8.056, 23.53], [5.114, 1.66, 23.955], [1.611, 10.28, 20.181], [0.033, 7.764, 18.632], [10.363, 1.334, 22.143], [3.85, 6.204, 14.365], [5.307, 8.105, 19.646], [5.115, 6.91, 23.955], [9.603, 4.827, 16.121], [6.863, 9.306, 21.947], [10.363, 4.057, 21.949], [8.366, 3.26, 16.635], [6.994, 9.354, 19.705], [8.773, 1.567, 17.693], [6.865, 8.055, 23.53], [2.69, 7.531, 19.138], [1.563, 5.236, 20.205], [5.11, 4.101, 23.904], [8.61, 4.102, 23.905], [9.585, 3.343, 11.486], [6.864, 1.333, 22.143], [7.093, 0.399, 18.244], [8.616, 6.91, 23.955], [5.114, 0.22, 22.43], [7.049, 5.512, 18.325], [3.484, 2.237, 18.839], [3.364, 4.056, 21.945], [3.211, 3.989, 19.826], [6.897, 4.122, 19.768], [1.613, 0.221, 22.428], [5.021, 4.93, 20.306], [5.114, 5.471, 22.431], [5.113, 9.35, 23.903], [8.612, 0.222, 22.43], [6.864, 4.055, 21.947], [5.943, 2.93, 18.578], [3.566, 9.112, 19.812], [1.612, 9.351, 23.901], [1.602, 7.651, 16.532], [8.678, 5.269, 20.329], [3.364, 9.305, 21.946], [10.364, 2.806, 23.531], [1.556, 6.29, 18.093], [1.613, 5.471, 22.431], [1.613, 6.91, 23.955], [3.457, 10.23, 18.103], [1.72, 6.763, 14.398], [7.89, 5.033, 11.124], [5.448, 6.935, 17.706], [10.352, 8.61, 16.663], [7.384, 8.182, 18.035], [3.188, 10.403, 15.758], [0.329, 9.806, 15.122], [2.997, 3.606, 15.998], [5.033, 1.382, 16.227], [0.863, 5.439, 11.557], [9.225, 6.776, 16.536], [6.696, 2.517, 14.842], [9.335, 5.425, 12.481], [8.787, 0.769, 15.707], [2.038, 1.549, 16.572], [1.112, 5.003, 15.978], [0.967, 6.683, 9.6]]}, "structure_after_r2SCAN": {"cell_angstrom": [10.5, 10.5, 29.0], "elements": "O O Si O O O O O O O Si O O O Si Si O O Si Si O O Si Si O O Si O Si Si O Si Si Si Si Si O Si Si O Si O Si O O O O O Si O O O O O O Si O O O O O O O Si O O Si O O O O O Hf O O Hf O O O O O Hf Hf Hf O Hf O O O O Hf O O O Hf O O Hf Hf O O O O O O O Hf O O O Hf Hf Hf O O O O O O O O Hf O O O Hf Hf Hf O Hf O Hf O O Hf O O O O Hf Hf Hf O O Pb O Pb Sc O Pb O Pb O O O Pb Sc O O O Pb", "tags": "01011101001011010000100101111100011100000000010100001111011111011111100021121221221111222221221111221121121221112112212122112112122221121122122111111111111111111", "positions_angstrom": [[8.918, 8.432, 8.223], [3.133, 10.16, 11.86], [9.775, 1.052, 6.99], [7.725, 10.176, 9.933], [9.585, 8.569, 10.712], [5.568, 0.748, 11.052], [4.837, 8.443, 7.821], [9.4, 7.42, 13.013], [6.283, 1.078, 8.437], [0.777, 1.049, 6.402], [5.832, 7.243, 11.033], [5.702, 6.305, 5.393], [1.333, 9.895, 9.77], [4.926, 6.634, 9.814], [7.134, 6.383, 6.265], [9.727, 0.435, 14.281], [3.78, 4.45, 5.138], [2.109, 9.531, 5.277], [1.842, 8.138, 6.119], [5.511, 2.351, 7.791], [9.004, 10.088, 13.02], [2.535, 3.349, 7.092], [4.111, 5.93, 5.789], [8.328, 3.728, 10.372], [6.579, 3.515, 7.569], [3.223, 5.211, 17.654], [0.699, 0.868, 9.622], [1.605, 3.118, 12.084], [9.772, 8.813, 12.367], [8.305, 8.694, 9.734], [4.159, 5.885, 7.412], [8.142, 3.76, 7.291], [2.794, 3.078, 8.661], [1.942, 9.236, 11.179], [0.152, 2.388, 12.106], [4.662, 5.367, 13.162], [8.94, 2.442, 6.69], [2.239, 0.499, 5.975], [9.228, 8.556, 6.633], [8.087, 7.658, 5.863], [5.133, 6.892, 8.256], [8.111, 5.044, 6.266], [3.501, 2.99, 5.827], [4.367, 2.756, 8.86], [4.866, 2.257, 6.317], [0.175, 1.136, 11.101], [2.849, 6.98, 5.47], [3.472, 4.956, 12.047], [3.508, 9.333, 8.151], [3.264, 0.193, 7.257], [6.653, 6.576, 7.807], [2.259, 8.384, 7.688], [7.244, 7.618, 10.286], [9.34, 4.648, 13.974], [10.26, 1.829, 13.55], [4.524, 10.014, 11.041], [0.204, 7.961, 6.175], [2.374, 4.294, 9.697], [7.475, 2.35, 10.409], [5.74, 6.288, 12.301], [5.275, 8.69, 11.511], [0.869, 9.126, 12.357], [8.663, 4.085, 8.802], [6.781, 0.97, 9.988], [3.948, 9.946, 9.539], [5.334, 4.064, 13.777], [2.12, 4.486, 11.353], [1.852, 1.866, 9.128], [2.422, 7.801, 10.658], [9.102, 10.183, 6.38], [2.8, 1.732, 5.045], [9.939, 0.973, 8.609], [10.45, 8.279, 23.126], [10.37, 10.538, 17.688], [0.135, 2.659, 17.744], [6.949, 3.031, 23.128], [1.615, 2.87, 19.726], [1.702, 4.324, 23.5], [3.449, 1.556, 21.738], [8.65, 8.247, 19.851], [10.448, 9.53, 21.542], [3.449, 3.03, 23.126], [5.22, 1.373, 17.863], [10.292, 9.523, 19.496], [10.315, 5.328, 17.945], [8.748, 6.872, 18.342], [8.7, 1.885, 23.552], [3.449, 6.806, 21.74], [6.95, 6.806, 21.74], [8.698, 9.574, 23.5], [8.7, 5.693, 22.027], [8.772, 0.282, 19.885], [10.45, 6.808, 21.736], [1.698, 1.883, 23.55], [1.74, 1.471, 18.158], [8.58, 2.982, 19.178], [5.242, 0.318, 19.817], [10.38, 3.942, 19.437], [3.45, 8.28, 23.127], [5.199, 1.884, 23.552], [1.685, 10.515, 19.786], [0.087, 7.932, 18.265], [10.449, 1.557, 21.74], [3.945, 6.238, 14.315], [5.369, 8.33, 19.16], [5.2, 7.134, 23.552], [9.717, 4.878, 15.884], [6.948, 9.529, 21.544], [10.448, 4.281, 21.546], [8.403, 3.332, 16.338], [7.07, 9.53, 19.309], [8.836, 1.683, 17.466], [6.951, 8.278, 23.127], [2.682, 7.796, 18.815], [1.661, 5.44, 19.809], [5.195, 4.324, 23.501], [8.696, 4.326, 23.502], [9.649, 3.422, 11.331], [6.95, 1.556, 21.74], [7.111, 0.562, 17.883], [8.702, 7.133, 23.552], [5.199, 0.443, 22.027], [7.122, 5.698, 17.91], [3.521, 2.543, 18.254], [3.449, 4.28, 21.542], [3.317, 4.216, 19.425], [6.965, 4.33, 19.378], [1.698, 0.444, 22.025], [5.117, 5.155, 19.915], [5.199, 5.694, 22.028], [5.199, 9.574, 23.5], [8.698, 0.445, 22.027], [6.949, 4.279, 21.544], [6.008, 3.093, 18.246], [3.631, 9.334, 19.434], [1.697, 9.574, 23.498], [1.653, 7.822, 16.189], [8.747, 5.47, 19.939], [3.45, 9.528, 21.543], [10.45, 3.03, 23.128], [1.65, 6.479, 17.777], [1.698, 5.694, 22.028], [1.698, 7.133, 23.552], [3.499, 10.457, 17.729], [1.808, 6.801, 14.18], [7.831, 5.044, 11.083], [5.566, 7.157, 17.213], [10.36, 8.722, 16.329], [7.53, 8.386, 17.627], [3.205, 10.526, 15.376], [0.364, 9.942, 14.833], [3.221, 3.722, 15.763], [5.118, 1.492, 15.857], [0.864, 5.537, 11.429], [9.317, 6.85, 16.175], [6.818, 2.512, 14.593], [9.344, 5.554, 12.345], [8.734, 0.798, 15.488], [2.051, 1.67, 16.14], [1.215, 5.094, 15.696], [0.92, 6.763, 9.516]]}, "run_times": ["melt and quench of 2 cells with the learned potential PET-MAD, 64 runs (161 atoms): 2,574 to 8,389 s each on 4 vCPUs (AMD EPYC, Intel Xeon).", "r²SCAN relaxation, 128 runs (161 atoms): 114 to 1,259 s each on 16 vCPUs (AMD EPYC, Intel Xeon).", "HSE06 single point, 4 runs (161 atoms): 429 to 962 s each on 16 vCPUs (AMD EPYC, Intel Xeon)."]}